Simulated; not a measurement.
{"formula": "C14H8Ag2N8", "space_group": "P-1", "property": "large polarons", "method": {"name": "r²SCAN+rVV10, by Fröhlich's model and Feynman's solution of it, from the band masses, the Born charges and the vibrations at Γ, with the response to a field in r²SCAN", "program": "dft", "known_error": "In our tests on six simple semiconductors and halides, the electrons' coupling lay within 20% of the value that follows from measurements in five (listed by Devreese, arXiv:cond-mat/0004497) and was half of it in CuCl (whose measured phonon we took from memory), and holes, edges of d or f bands and compounds of Pb, Bi or Po weren't tested."}, "notes": ["Masses are in electron masses, at the polar phonons' energy from each band edge, and α is the Fröhlich coupling. The model leaves out short-range forces, which can trap a carrier whatever its α.", "Here k is in the reciprocal vectors of the cell that is given.", "The remaining notes are on the crystal's structure and ground state.", "The gap in r²SCAN+rVV10 is typically 20 to 30% too narrow, by our tests."], "values": {"electron_frohlich_coupling": 4.32, "electron_polaron_binding_meV": 82, "electron_polaron_mass_m_e": 3.8, "hole_frohlich_coupling": 5.79, "hole_polaron_binding_meV": null, "hole_polaron_mass_m_e": null, "mean_longitudinal_polar_phonon_meV": 18}, "structure": {"cell": {"a": 5.914, "b": 7.44, "c": 8.014, "alpha": 87.75, "beta": 84.53, "gamma": 80.66}, "sites": [["Ag", "2i", 0.1743, 0.1005, 0.3969], ["C", "2i", 0.0232, 0.4583, 0.9171], ["C", "2i", 0.0976, 0.6197, 0.3455], ["C", "2i", 0.1453, 0.5285, 0.1959], ["C", "2i", 0.2389, 0.3605, 0.8654], ["C", "2i", 0.2744, 0.2762, 0.7126], ["C", "2i", 0.2606, 0.9132, 0.0288], ["C", "2i", 0.3188, 0.8368, 0.7489], ["N", "2i", 0.108, 0.282, 0.609], ["N", "2i", 0.222, 0.9946, 0.153], ["N", "2i", 0.3358, 0.849, 0.6017], ["N", "2i", 0.3098, 0.8015, 0.9075], ["H", "2i", 0.2281, 0.6172, 0.4321], ["H", "2i", 0.3161, 0.4525, 0.1681], ["H", "2i", 0.3797, 0.3458, 0.944], ["H", "2i", 0.4401, 0.199, 0.6706]], "relaxed_in": "r²SCAN+rVV10", "starting_structure": "a measured one from the Crystallography Open Database"}, "ground_state": {"method": "r²SCAN+rVV10", "program": "dft", "energy_above_hull_meV_per_atom": 308, "magnetic_order": "none"}, "notes_on_the_results": {"notes": ["ε∞ is 3.47 and ε₀ is 5.33, and 1/ε∞ − 1/ε₀, as a mean over directions, is 0.108. The longitudinal polar modes that screen most lie between 7 and 61 meV. One mean stands for them only roughly.", "Electrons, at the zone-boundary point k = (0.5, 0.5, 0): the conductivity mass is 1.4, and α uses ⟨√m⟩² = 1.5. Summed over the polar modes, α is 4.32, and with a mean phonon of 18 meV the length √(ħ/2mω) is 11.9 Å. The polaron is bound by 81.7 meV, and its mass is 3.8. By direction and band, the masses run from about 0.77 to 2.5 or more, so one mass stands for them only roughly.", "Holes, at the zone-boundary point k = (0.5, 0, 0): the conductivity mass is 2.3, and α uses ⟨√m⟩² = 3.1. Summed over the polar modes, α is 5.79, and with a mean phonon of 18 meV the length √(ħ/2mω) is 8.2 Å. The polaron is bound by 117 meV, and its mass is 83. With the band's anisotropy, the coupling is taken to add to the polaron's mass as α = 8.19 would in a round band. By direction and band, the masses run from about 1.1 to 29 or more, so one mass stands for them only roughly. The polaron's binding and mass count as no value, since so strongly coupled a carrier may well trap itself and hop, which a large polaron's model doesn't describe. At the zone-boundary point k = (0.5, 0.5, 0) the valence bands are within 0.04 eV of this edge, which a parabola with that conductivity mass wouldn't be, so the holes' values are rough.", "The remaining notes are on the crystal's structure and ground state.", "Its volume ends 8% smaller than in the measured structure from which it began. The calculation leaves out thermal and zero-point expansion."]}, "run_times": {"this_property": ["r²SCAN+rVV10 finite-difference Γ-point phonons with their ground state (32 atoms, 45 k-points): 13 min on 16 vCPUs (Intel Xeon).", "r²SCAN DFPT permittivity and Born charges with their ground state (32 atoms, 45 k-points, further k-points of its own for the field's response): 26 s on 16 vCPUs (AMD EPYC).", "r²SCAN+rVV10 single point with band energies, 2 runs (32 atoms, 36 k-points, bands at 189 k-points): 27 to 31 s each on 16 vCPUs (Intel Xeon).", "Together these used 3.9 vCPU-hours."]}}